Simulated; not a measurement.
{"formula": "YRh4B4", "space_group": "P4_2/nmc", "property": "surface energy and work function", "of": {"face": "(1 0 1)", "termination": "half a plane of Y, with B at 0.09 Å beneath it as cut"}, "method": {"name": "r²SCAN on a slab", "program": "dft", "known_error": "In our r²SCAN tests, work functions were 0.2 eV too low on average and up to 0.7 (37 faces of 16 crystals), and five elements' mean surface energies within 21% of measurement; compounds' are untested."}, "notes": ["The surface stress is rough: in our test on one face of a metal, it went from 0.8 to 1.9 N/m with the mesh and the thickness.", "The cut leaves half of one plane on each side, and a face that ends in a whole plane can have very different values.", "The cut breaks 24.8 Y–B (3.02 to 3.13 Å), 24.8 Y–Rh (2.94 to 3.16 Å), 16.5 Rh–B (2.21 Å), 12.4 Rh–Rh (2.67 to 3.08 Å) and 4.1 B–B (1.81 Å) bonds per nm², for the two new faces together.", "The slab is bare and stoichiometric. A learned potential (PET-OMat) chose its cut and starting positions, from which r²SCAN relaxed it. A reconstruction may have been missed, and no other thickness was tried.", "The remaining notes are on the crystal's structure and ground state.", "A real form can lie above another if it is made at high pressure or temperature. DFT can also misrank two forms, as r²SCAN puts rutile above anatase, and hcp Co above bcc."], "caution": "The crystal's structure or ground state is in some doubt; see the notes after the results.", "structure": {"origin_choice": 2, "cell": {"a": 5.309, "c": 7.416}, "sites": [["Y", "2a", 0.75, 0.25, 0.75], ["Rh", "8g", 0.25, 0.5016, 0.6047], ["B", "8g", 0.25, 0.0799, 0.9003]], "relaxed_in": "r²SCAN", "starting_structure": "a measured one from the Crystallography Open Database", "slab": {"atoms": 54, "thickness_A": 13.0, "surface_cell": {"a": 5.31, "b": 9.12, "gamma": 90.0}}}, "values": {"surface_energy_J_per_m2": 2.23, "work_function_eV": 3.74, "tensile_surface_stress_averaged_over_directions_N_per_m": 2.8, "outer_atoms_move_out_from_slab_middle_A": {"Y": -0.16}}, "ground_state": {"method": "r²SCAN", "program": "dft", "energy_above_hull_meV_per_atom": 19, "magnetic_order": "none"}, "notes_on_the_results": {"notes": ["Another cut of this face gives 2.14 J/m².", "The remaining notes are on the crystal's structure and ground state.", "Another structure of this formula, one built by analogy with a form of YIr₄B₄, in space group P4_2/n, lies 13 meV per atom below the crystal."]}, "run_times": {"this_property": ["The learned potential PET-OMat, first guess at the structure, which DFT may not use (18 atoms): 10 s on 4 vCPUs (AMD EPYC).", "The learned potential PET-OMat, screening and relaxations of candidate slabs, 4 runs: from 86 s (at most 112 atoms, 1 face) to 4.5 min (at most 112 atoms, 12 faces) on 16 vCPUs (AMD EPYC), summing to 10 min.", "r²SCAN relaxation in a fixed cell, 6 runs (cell with vacuum): from 38 s (36 atoms, 35 k-points, 7 steps) to 74 s (72 atoms, 21 k-points, 6 steps) on 16 vCPUs (AMD EPYC), summing to 5.1 min.", "r²SCAN single point, 11 runs: from 13 s (18 atoms, 1,089 k-points) to 83 s (72 atoms, 44 k-points, cell with vacuum) on 16 vCPUs (AMD EPYC), summing to 8.3 min.", "Together these used 6.3 vCPU-hours.", "These runs were for 6 cuts of its faces together."]}}